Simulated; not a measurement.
{"formula": "W2O4(PO4)", "space_group": "P2_12_12_1", "property": "lattice thermal conductivity", "of": {"temperature_K": 300}, "method": {"name": "harmonic phonons by finite displacements in r²SCAN+U", "program": "Our DFT code for the forces and phonopy 4.13 for the interpolation, with our own scripts for the force constants and sums", "known_error": "In our tests of r²SCAN, 11 of 136 crystals with a measured structure had an imaginary mode, and in 7 crystals whose lowest mode was at 20i to 73i cm⁻¹, VASP's lay within 9 cm⁻¹ of it."}, "notes": ["The electrons are smeared by 0.15 eV, which weakens any anomaly that comes from the Fermi surface.", "r²SCAN can invent an imaginary mode in a magnetic metal: in our test it gave a stable ferromagnet (hcp Co) a large one, in two programs.", "The k-points can move a metal's low modes far: in our tests a denser mesh raised one by half in one metal, and made a large imaginary one real in another.", "The spectrum is that of this magnetic state, and weak moments that the real metal lacks could hide an instability.", "Wavevectors q are in the reciprocal axes of the conventional cell.", "The values leave out spin–orbit coupling.", "The remaining notes are on the crystal's structure and ground state.", "The magnetic orders were compared without spin–orbit coupling, which is strong on W, and can change which is lowest.", "r²SCAN+U can choose the wrong magnetic order, or give one to a crystal that really has none.", "A U can give moments to a compound with one d electron that really has none, as it does the metal SrVO₃, and VO₂, whose ions really pair."], "caution": "Some of these results are doubtful; see the notes after them.", "values": {"conductivity_W_per_m_K": null}, "structure": {"cell": {"a": 5.296, "b": 6.606, "c": 17.438}, "sites": [["W", "4a", 0.2423, 0.0884, 0.4556], ["W", "4a", 0.2442, 0.7467, 0.6274], ["P", "4a", 0.2333, 0.4497, 0.312], ["O", "4a", 0.0233, 0.5617, 0.5874], ["O", "4a", 0.0235, 0.0529, 0.1789], ["O", "4a", 0.018, 0.9011, 0.4025], ["O", "4a", 0.0351, 0.7311, 0.0047], ["O", "4a", 0.052, 0.408, 0.8341], ["O", "4a", 0.2332, 0.6093, 0.7281], ["O", "4a", 0.2424, 0.2589, 0.3615], ["O", "4a", 0.2458, 0.9088, 0.5412]], "relaxed_in": "r²SCAN+U (U = 3 eV on W)", "starting_structure": "a measured one from the Crystallography Open Database"}, "ground_state": {"method": "r²SCAN+U", "program": "our DFT code", "energy_above_hull_meV_per_atom": 0, "magnetic_order": "ferromagnetic", "kind_of_order_is_decided_in_this_method": false}, "notes_on_the_results": {"notes": ["No conductivity was calculated, since the Boltzmann equation needs every phonon to be real.", "There are imaginary modes at 1 of the 10 wavevectors that were calculated. The lowest calculated mode is 345i cm⁻¹ at q = (1/4, 1/2, 1/2). It has 77% of its kinetic energy on O and 23% on W. O moves furthest. So the crystal, as calculated, would distort at 0 K.", "The remaining notes are on the crystal's structure and ground state.", "The magnetic order is undecided, since the lowest states are too close to rank with confidence.", "The ground state's Fermi level lies about 1.1 eV above a gap of about 1.4 eV, with 4 electrons between them for every 44 atoms.", "The crystal comes out as a metal with its U, which suits insulators: a U favours moments, and an order of charges or orbitals that would open a gap can be missed."]}, "run_times": {"this_property": ["Our DFT code, r²SCAN+U single point, 518 runs (spin-polarised): from 71 s (44 atoms, 80 k-points) to 19 min (176 atoms, 3×3×3 k-mesh) on 16 vCPUs, summing to 60 h.", "Our DFT code, r²SCAN+U single point, 15 runs (spin-polarised): from 5.0 min (176 atoms, 20 k-points) to 9.5 min (176 atoms, 3×3×3 k-mesh) on 32 vCPUs (AMD EPYC), summing to 1.9 h.", "phonopy, phonon spectrum and thermal properties from given force constants (44 atoms): 3 s on 4 vCPUs (Intel Xeon).", "phonopy, phonon density of states from given force constants (44 atoms): 2 s on 4 vCPUs (Intel Xeon).", "Together these used 1020 vCPU-hours."]}}